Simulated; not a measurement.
{"formula": "C11H17CoNO7S2", "space_group": "C2/c", "property": "Bader charges", "method": {"name": "r²SCAN+rVV10, with Bader's analysis of the density", "program": "our DFT code", "known_error": "In our tests on over 100 crystals, our DFT code's and VASP's mean charges of an element differed by 0.01 e in the median, and by about 0.3 e at most, in perchlorates, where our DFT code's match a calculation with all the electrons."}, "notes": ["Sites are numbered by element in the order of the structure's list, and are given only where an element's atoms differ by 0.05 e or more.", "A Bader charge is not an oxidation state: in a salt it's usually smaller, and in an alloy it also counts how the atoms share the space.", "Our own script averages the atoms' charges, and gives any maximum of the density on a bond between two like atoms of a non-metal or metalloid to those atoms.", "The remaining notes are on the crystal's structure and ground state.", "Without a U, the gap in r²SCAN+rVV10 of a compound with moments on an open d shell can be several times too narrow.", "r²SCAN+rVV10 can choose the wrong magnetic order, or give one to a crystal that really has none."], "caution": "The crystal's structure or ground state is in some doubt; see the notes after the results.", "values": {"mean_charges_e": {"N": -1.35, "H": 0.16, "Co": 1.43, "C": 0.33, "O": -1.29, "S": 1.24}, "charges_of_unlike_sites_e": {"H1": 0.1, "H2": 0.1, "H3": 0.08, "H4": 0.66, "H5": 0.12, "H6": 0.13, "H7": 0.09, "H8": 0.09, "H9": 0.1, "C1": -0.01, "C2": -0.22, "C3": 0.51, "C4": -0.02, "C5": 1.75, "C6": -0.21, "O1": -1.29, "O2": -1.33, "O3": -1.24, "O4": -1.28}, "mean_basin_volumes_Å3": {"N": 11.4, "H": 5.6, "Co": 9.2, "C": 9.9, "O": 16.4, "S": 14.2}}, "structure": {"cell": {"a": 9.657, "b": 11.327, "c": 14.412, "beta": 104}, "sites": [["N", "4e", 0, 0.1485, 0.25], ["H", "4e", 0, 0.8114, 0.25], ["H", "8f", 0.0208, 0.3478, 0.6026], ["H", "8f", 0.0503, 0.2542, 0.9958], ["H", "8f", 0.0789, 0.452, 0.7871], ["H", "8f", 0.1353, 0.2392, 0.568], ["H", "8f", 0.1813, 0.0769, 0.6868], ["H", "8f", 0.179, 0.1102, 0.4283], ["H", "8f", 0.2011, 0.0199, 1.0034], ["H", "8f", 0.2197, 0.4851, 0.0961], ["Co", "4e", 0, 0.3247, 0.25], ["C", "4e", 0, 0.9071, 0.25], ["C", "8f", 0.0457, 0.2993, 0.5434], ["C", "8f", 0.0974, 0.0912, 0.2157], ["C", "8f", 0.1007, 0.0314, 0.7141], ["C", "8f", 0.1974, 0.1747, 0.1825], ["C", "8f", 0.2509, 0.4626, 0.5409], ["O", "4e", 0, 0.4983, 0.25], ["O", "8f", 0.1463, 0.3308, 0.3893], ["O", "8f", 0.168, 0.2833, 0.188], ["O", "8f", 0.2013, 0.3656, 0.8478], ["S", "8f", 0.0932, 0.4036, 0.463]], "relaxed_in": "r²SCAN+rVV10", "starting_structure": "a measured one from the Crystallography Open Database"}, "ground_state": {"method": "r²SCAN+rVV10", "program": "our DFT code", "energy_above_hull_meV_per_atom": 210, "magnetic_order": "ferromagnetic", "kind_of_order_is_decided_in_this_method": false}, "notes_on_the_results": {"notes": ["The basins leave out 4% of the cell, where the density is under 0.001 electrons per bohr³.", "The remaining notes are on the crystal's structure and ground state.", "The magnetic order is undecided, since the lowest states are too close to rank with confidence. The spins lie 7.4 Å or more apart and hardly couple, so they would be paramagnetic at all but the lowest temperatures."]}, "run_times": {"this_property": ["Our DFT code, r²SCAN+rVV10 single point with Bader charges (78 atoms, 48 k-points, spin-polarised): 70 s on 16 vCPUs (AMD EPYC)."]}}